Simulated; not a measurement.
{"formula": "Y2AtBr2", "space_group": "C2/m", "property": "refractive index and optical absorption", "method": {"name": "r²SCAN+rVV10 by independent particles, moved to HSE06's gap, without excitons, local fields, phonons or spin–orbit coupling", "program": "dft", "known_error": "In our tests on 54 crystals with direct gaps over 1.2 eV, it missed the refractive index measured below the gap by 3% on average, while Abbe numbers were about a quarter too high, and absorption near the edge was often only half the measured."}, "notes": ["Local fields would lower the index and the absorption most for light polarised perpendicular to its layers. In our tests on four layered semiconductors, that index less the one within the layers was 0.2 to 0.6 too high, so a large birefringence may be half the real one, and a small one many times too small or of the wrong sign. If p, d or f levels of At form a band edge, spin–orbit coupling mixes them, which can brighten a weak or forbidden transition, though not one that parity forbids.", "The onsets share the error of HSE06's gap. In our tests on 150 semiconductors to which it gave 1 to 4 eV, HSE06 missed the measured gap by 0.3 eV on average, and was up to about 1 eV too narrow in ionic ones.", "Coordinates of k are in the reciprocal axes of the conventional cell.", "The remaining notes are on the crystal's structure and ground state.", "Nearly all the compounds of At from which the hull is built are copies of like elements' compounds, so a missing competing phase is likelier than usual.", "Spin–orbit coupling, left out unless a result names it, is strong in At. In our r²SCAN tests it raised four astatides' formation energies by 0.2 eV per At atom, lowered KAtF₄'s by as much, and narrowed the astatides' gaps by up to 0.9 eV."], "caution": "The crystal's structure or ground state is in some doubt; see the notes after the results.", "structure": {"cell": {"a": 17.406, "b": 3.973, "c": 10.921, "beta": 120.79}, "sites": [["Y", "4i", 0.0772, 0, 0.4578], ["Y", "4i", 0.3668, 0, 0.2126], ["At", "4i", 0.4499, 0, 0.7885], ["Br", "4i", 0.1682, 0, 0.0122], ["Br", "4i", 0.2848, 0, 0.3834]], "relaxed_in": "r²SCAN+rVV10", "starting_structure": "a guess, made by putting other elements into another crystal's structure, with its cell estimated from like compounds, by learned potentials and a fit to DFT's volumes"}, "values": {"refractive_index_at_long_wavelengths": 2.78, "electronic_permittivity": 7.73, "refractive_index_at_589_nm": 3.28, "refractive_index_at_589_nm_by_polarisation": {"at 47° from c": 2.34, "at 16° from a": 2.33, "along b": 4.82}, "birefringence_at_long_wavelengths": 0.229, "birefringence_at_589_nm": 2.493, "abbe_number": null, "onset_of_direct_absorption_at_1_per_μm_eV": 1.23, "onset_above_band_gap_eV": 0.22, "onset_of_direct_absorption_at_10_per_μm_eV": 1.36, "direct_absorption_at_589_nm_per_μm": 34, "efficiency_of_an_ideal_solar_cell_0.5_μm_thick_by_direct_absorption_percent": 25.4}, "ground_state": {"method": "r²SCAN+rVV10", "program": "dft", "energy_above_hull_meV_per_atom": 21, "magnetic_order": "none"}, "notes_on_the_results": {"notes": ["Every transition is moved up by 0.36 eV, which makes the least direct gap 1.22 eV, as in HSE06. The band gap in HSE06 is 1.02 eV, and without phonons nothing is absorbed between the two.", "The transition across r²SCAN+rVV10's least direct gap, at a point near k = (0.28, 0.38, −0.19), is weak: its Kane energy 2|p|²/m is 0.03 eV, as a mean over polarisations. No transition at that point up to 3.0 eV higher has a mean Kane energy of 1 eV.", "The polarisations' onsets lie close together: their spread, from where one reaches 1 per μm to where all do, is 0.07 eV.", "Up to 8 eV, the mean ε₂, smoothed by 0.1 eV, has peaks of 6.9 at 1.5 eV, 8.0 at 2.1 eV, 3.5 at 2.8 eV and 5.8 at 6.4 eV.", "Light of 589 nm lies above the direct gap, so the index there is the real part of a complex one, which we haven't tested and which can change fast with the wavelength. The mean index doesn't rise from 656 nm to 486, where it is 2.93 and 1.93, so it has no Abbe number.", "Sunlight (AM1.5G) offers 47.3 mA/cm² above the band gap of 1.02 eV, of which a film 500 nm thick on a mirror, with no reflection at its front, absorbs 38.3 by direct transitions. With only the radiative loss of a perfect absorber with that gap, a film's efficiency would be 25.4%.", "The remaining notes are on the crystal's structure and ground state.", "At its size, the gap in r²SCAN+rVV10 is typically 20 to 40% too narrow, by our tests, and can be under half the real one."]}, "run_times": {"this_property": ["HSE06 single point with band energies (10 atoms, 54 k-points, bands at 8 k-points): 73 s on 16 vCPUs (Intel Xeon).", "r²SCAN+rVV10 single point with independent-particle optics, 2 runs (10 atoms, 108 k-points): 83 s (1 k-point for the optics, 37 empty bands) and 20 min (77 empty bands, k·p interpolation between the k-points) on 4 vCPUs (Intel Xeon).", "Together these used 1.7 vCPU-hours."]}}